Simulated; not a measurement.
{"formula": "SrVP", "space_group": "P4/nmm", "property": "magnetocrystalline anisotropy and orbital moments", "method": {"name": "r²SCAN with spin–orbit coupling, in the projected form, by second variation, summed by tetrahedra", "program": "dft", "known_error": "On 20 ferromagnetic metals in our tests, given their measured structures and orders, it had the measured easy direction for 16 and the anisotropy constant within a factor of two for 10, but another order can reverse its sign. r²SCAN has no unique form for spins that can tilt. On 60 random magnets with small cells, in the DFT code but with smearing, older PAW data and coarser k-meshes, the spin–orbit part in its multicollinear form, which we trust less, differed from the projected form's by a median of 21%, and had the other sign for 6. In the projected form, second variation came within 10% of self-consistent runs for 56 of the 58 of those that had both."}, "notes": ["In the calculated order, spins are opposed in all of the V–V pairs at 2.68 Å and in none at 3.79 Å. The real crystal's pattern can be another.", "The anisotropy is for 0 K, and includes the dipolar energy. We haven't tested the orbital moments against measurements."], "caution": "The crystal's structure or ground state is in some doubt; see the notes after the results.", "structure": {"origin_choice": 2, "cell": {"a": 3.79, "c": 9.915}, "sites": [["Sr", "2c", 0.25, 0.25, 0.3045], ["V", "2a", 0.75, 0.25, 0], ["P", "2c", 0.25, 0.25, 0.8454]], "relaxed_in": "r²SCAN+rVV10", "starting_structure": "a calculated one from the Alexandria database"}, "values": {"anisotropy_constant_MJ_per_m3": 0.094, "anisotropy_energy_meV_per_magnetic_atom": 0.042, "easy_axis": "c", "direction_is_clear_of_the_k_point_error": true, "orbital_moments_μB": {"spins along c": {"V": -0.015}, "spins along a": {"V": -0.013}}}, "ground_state": {"method": "r²SCAN+rVV10", "program": "dft", "energy_above_hull_meV_per_atom": 103, "magnetic_order": "antiferromagnetic"}, "notes_on_the_results": {"notes": ["Spin–orbit coupling is added to the collinear state by second variation. In r²SCAN the spin moments within atomic spheres are V ±1.07 μB.", "The easy axis is c. Spins at right angles to it, along a, cost 0.042 meV per magnetic atom more, so K = 0.094 MJ/m³, to within about 0.019 from the k-points and how they are summed.", "In meV per magnetic atom, the energy along a less that along c is made of +0.0313 from spin–orbit coupling in second variation with smearing, +0.0027 from removing the smearing and +0.0077 from the dipolar fields between the atoms (without a sample's shape). Half the change in each element's spin–orbit energy is Sr +0.0014, V +0.0270, P +0.0028. That splits what two elements cause together equally between them, and would add up to the first part if second order were exact.", "Orbital moments are means over a site's atoms, projected on orthogonalised (Löwdin) atomic orbitals, in second variation, and positive where parallel to the atom's spin.", "The dipolar part is summed over the spin density of the run without spin–orbit coupling. It leaves out each atom's field on itself, taking an atom to be all the points that lie nearest to it. With touching spheres as the atoms, it would be +0.0093 meV per magnetic atom, in place of +0.0077.", "In its projected form, r²SCAN sees the spin density only along the direction that is being tested, so a tilt of the spins away from that direction has no exchange field.", "The finest k-mesh has 2,304 points. The directions' energies are summed on it by tetrahedra, which have no smearing but converge more slowly with the k-mesh. The density, the spin and orbital moments and the elements' shares have a Gaussian smearing of 0.1 eV. The PAW data and the cutoff, of 429 eV, are the defaults of the DFT code.", "The remaining notes are on the crystal's structure and ground state.", "Only some starts reach its moments, and DFT often gives such a metal moments that the real one lacks, so this one's may not be real."]}, "run_times": {"this_property": ["r²SCAN single point (6 atoms, 288 k-points, spin-polarised): 23 s on 4 vCPUs (Intel Xeon).", "NumPy and SciPy, dipolar sum over the spin density: 4 s on 4 vCPUs (Intel Xeon).", "r²SCAN single point with force-theorem magnetic anisotropy, continued from the converged state (6 atoms, 288 k-points, 2,304-point k-mesh for the non-self-consistent bands, spin-polarised): 2.2 min on 4 vCPUs (Intel Xeon).", "Together these used 11 vCPU-minutes."]}}